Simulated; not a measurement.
{"formula": "BaYInO4", "space_group": "P2_1/c", "property": "refractive index and optical absorption", "method": {"name": "r²SCAN by independent particles, moved to HSE06's gap, without excitons, local fields, phonons or spin–orbit coupling", "program": "dft", "known_error": "In our tests on 54 crystals with direct gaps over 1.2 eV, it missed the refractive index measured below the gap by 3% on average, while Abbe numbers were about a quarter too high, and absorption near the edge was often only half the measured."}, "notes": ["The remaining notes are on the crystal's structure and ground state.", "The gap in r²SCAN is typically 20 to 30% too narrow, by our tests."], "structure": {"cell": {"a": 8.974, "b": 5.966, "c": 8.287, "beta": 104.37}, "sites": [["Ba", "4e", 0.1497, 0.2481, 0.0376], ["Y", "4e", 0.4596, 0.744, 0.5991], ["In", "4e", 0.1747, 0.7389, 0.2951], ["O", "4e", 0.0168, 0.0113, 0.2316], ["O", "4e", 0.1991, 0.6876, 0.0521], ["O", "4e", 0.3438, 0.0274, 0.8952], ["O", "4e", 0.4109, 0.567, 0.8298]], "relaxed_in": "r²SCAN", "starting_structure": "a guess, made by putting other elements into another crystal's structure, and relaxing or resizing it with learned potentials"}, "values": {"refractive_index_at_long_wavelengths": 1.96, "electronic_permittivity": 3.83, "refractive_index_at_589_nm": 1.99, "refractive_index_at_589_nm_by_polarisation": {"perpendicular to the ab plane": 1.98, "along b": 1.99, "along a": 2.01}, "birefringence_at_long_wavelengths": 0.024, "birefringence_at_589_nm": 0.025, "abbe_number": 36, "onset_of_direct_absorption_at_1_per_μm_eV": 4.58, "onset_above_band_gap_eV": 0.39, "onset_of_direct_absorption_at_10_per_μm_eV": 5.4, "direct_absorption_at_589_nm_per_μm": 0, "efficiency_of_an_ideal_solar_cell_0.5_μm_thick_by_direct_absorption_percent": 0.0}, "ground_state": {"method": "r²SCAN", "program": "dft", "energy_above_hull_meV_per_atom": 0, "magnetic_order": "none"}, "notes_on_the_results": {"notes": ["Every transition is moved up by 0.89 eV, which makes the least direct gap 4.19 eV, as in HSE06. That is also its band gap.", "The transition across r²SCAN's least direct gap, at Γ, is weak: its Kane energy 2|p|²/m is 0.76 eV, as a mean over polarisations. The first transition at that point whose mean Kane energy is 1 eV or more lies 0.60 eV higher.", "Direct absorption that is under 1 per μm, but can still matter in a thick piece, begins at the least direct gap of 4.19 eV.", "Some polarisation reaches 1 per μm at 4.24 eV, and at 4.77 eV all of them do, a spread of 0.53 eV. The first polarisation lies along b and the last at 48° from a, 90° apart.", "Up to 11 eV, the mean ε₂, smoothed, has a peak of 5.6 at 8.1 eV.", "The onsets share the error of HSE06's gap. In our tests on crystals other than halides to which it gave 4 to 6 eV, HSE06 missed 14 measured band gaps by 0.4 eV on average, nearly always too narrow, and 28 edges of absorption by as much, either way."]}, "run_times": {"this_property": ["HSE06 single point with band energies (28 atoms, 18 k-points, bands at 8 k-points): 53 s on 16 vCPUs (AMD EPYC).", "r²SCAN single point with independent-particle optics, 2 runs (28 atoms, 40 k-points): 45 s (1 k-point for the optics, 86 empty bands) and 17 min (130 empty bands) on 4 vCPUs (AMD EPYC).", "Together these used 84 vCPU-minutes."]}}